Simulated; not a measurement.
{"formula": "KMo2O2Cl6", "space_group": "C2/m", "property": "one free layer's structure and bands, and the energy to peel it off the crystal", "method": {"name": "r²SCAN+U+rVV10 (U = 2.7 eV on Mo)", "program": "dft", "known_error": "Layers with moments or a Hubbard U are all but untested against measurement, and in our tests of r²SCAN+rVV10 on others its exfoliation energies lay within the wide scatter of measurements for three crystals and 35% under the one measurement for a fourth, and of gapless layers only graphene has been compared, whose work function it put 0.3 eV too low."}, "notes": ["The layer's gap and levels depend on the Hubbard U, and on the program: in our tests on three such layers, two programs' gaps differed by 0.03 to 0.5 eV.", "The layer's values leave out spin–orbit coupling.", "The free layer keeps the order of spins that it has within the crystal, and no other was tried.", "The shortest contact between the crystal's layers is Cl–Cl.", "The layer was relaxed with about 14 Å of vacuum between its images, keeping its symmetry, and wasn't tested for distortions or unstable vibrations. Its cell is converged to about 0.3% by its stress, with any steps made between relaxations in fixed cells.", "The space group and the ground state are the bulk crystal's, as are the sizes of the errors in the later notes, though their warnings about the method hold for the layer too.", "The remaining notes are on the crystal's structure and ground state.", "r²SCAN+U+rVV10 can choose the wrong magnetic order, or give one to a crystal that really has none."], "caution": "The crystal's structure or ground state is in some doubt; see the notes after the results.", "values": {"exfoliation_energy_meV_per_Å2": 14.3, "exfoliation_energy_meV_per_atom": 53, "layer_band_gap_eV": 0.0, "layer_states_at_fermi_level_per_eV_per_atom": 0.22, "layer_work_function_eV": 6.77, "layer_magnetic_order": "antiferromagnetic", "layer_thickness_between_outermost_nuclei_Å": 3.42, "layer_strain_when_freed_percent": {"least": -0.7, "greatest": 0.0}, "layer_spacing_in_the_crystal_Å": 5.83, "shortest_contact_between_layers_Å": 3.57}, "structure": {"free_layer": {"layer_group_in_its_standard_setting": "pmmm", "cell": {"a": 3.765, "b": 21.631, "gamma": 90.0}, "columns": ["element", "x", "y", "height_Å", "moment_within_its_sphere_μB"], "atoms": [["K", 0.0, 0.0, 0.0, 0.0], ["K", 0.0, 0.5, 0.0, 0.0], ["Mo", 0.5, 0.3351, -0.002, -0.85], ["Mo", 0.5, 0.835, -0.002, 0.85], ["Mo", 0.5, 0.1649, 0.002, -0.85], ["Mo", 0.5, 0.665, 0.002, 0.85], ["O", 0.0, 0.167, 0.0, 0.2], ["O", 0.0, 0.333, 0.0, 0.2], ["O", 0.0, 0.667, 0.0, -0.2], ["O", 0.0, 0.833, 0.0, -0.2], ["Cl", 0.5, 0.4106, -1.711, -0.02], ["Cl", 0.5, 0.9106, -1.711, 0.02], ["Cl", 0.5, 0.0887, -1.698, -0.03], ["Cl", 0.5, 0.5887, -1.698, 0.03], ["Cl", 0.5, 0.2496, -1.678, 0.0], ["Cl", 0.5, 0.7496, -1.678, 0.0], ["Cl", 0.5, 0.2504, 1.678, 0.0], ["Cl", 0.5, 0.7504, 1.678, 0.0], ["Cl", 0.5, 0.4113, 1.698, -0.03], ["Cl", 0.5, 0.9113, 1.698, 0.03], ["Cl", 0.5, 0.0894, 1.711, -0.02], ["Cl", 0.5, 0.5894, 1.711, 0.02]], "relaxed_in": "r²SCAN+U+rVV10 (U = 2.7 eV on Mo)"}, "bulk_crystal": {"cell": {"a": 12.244, "b": 3.767, "c": 10.892, "beta": 107.68}, "sites": [["K", "2a", 0, 0, 0], ["Mo", "4i", 0.4966, 0, 0.3293], ["O", "4i", 0.0037, 0, 0.6666], ["Cl", "4i", 0.357, 0, 0.4546], ["Cl", "4i", 0.3515, 0, 0.1272], ["Cl", "4i", 0.3592, 0, 0.7741]], "relaxed_in": "r²SCAN+U+rVV10 (U = 2.7 eV on Mo)", "starting_structure": "a calculated one from the Open Quantum Materials Database"}}, "ground_state": {"method": "r²SCAN+U+rVV10", "program": "dft", "energy_above_hull_meV_per_atom": 23, "magnetic_order": "antiferromagnetic", "kind_of_order_is_decided_in_this_method": false}, "notes_on_the_results": {"notes": ["The cell given is the layer's magnetic one, with 2 times the area of its chemical cell.", "Its electrons with a Hubbard U keep the orbitals that they fill in the crystal.", "The remaining notes are on the crystal's structure and ground state.", "The magnetic order is undecided, since the lowest states are too close to rank with confidence.", "The ground state's Fermi level lies about 0.6 eV above a gap of about 0.4 eV, with 2 electrons between them for every 22 atoms.", "A U works against bonds between atoms of Mo or W, and favours moments in their place. In this crystal, atoms of Mo or W have moments, and their polyhedra share edges or faces. Not all such neighbours really bond. But if these do, their moments, their couplings and the gap may be false, and a form with shorter bonds may be more stable. An oxide may also seem much more stable than it is: of 36 with such moments, the U lowered the energy above the hull in 28, and by over 100 meV per atom in 11.", "The crystal comes out as a metal with its U, which suits insulators: a U favours moments, and an order of charges or orbitals that would open a gap can be missed."]}, "run_times": {"this_property": ["r²SCAN+U+rVV10 single point, 10 runs (22 atoms, spin-polarised): from 2.8 min to 11 min (both of those: 540 k-points) on 16 vCPUs (Intel Xeon), summing to 49 min.", "r²SCAN+U+rVV10 relaxation in a fixed cell, 4 runs (22 atoms, 45 k-points, spin-polarised, cell with vacuum): from 2.3 min (4 steps) to 4.9 min (5 steps) on 16 vCPUs (Intel Xeon), summing to 14 min.", "r²SCAN+U+rVV10 single point with band energies (22 atoms, 45 k-points, bands at 73 k-points, spin-polarised, cell with vacuum): 6.0 min on 16 vCPUs (Intel Xeon).", "Together these used 18 vCPU-hours."]}}